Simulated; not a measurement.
{"formula": "YTe2", "space_group": "P4/nmm", "property": "band gap", "method": {"name": "HSE06, without phonons or spin–orbit coupling, but for the values that name the coupling", "program": "dft", "known_error": "In our tests HSE06 closed several narrow gaps, of up to 0.3 eV, and an optical one of 0.75 eV. A zero can also be false where the real crystal has a lower symmetry."}, "notes": ["The calculation keeps the crystal's symmetry, so it could miss a gap that needs orbitals or charges to order, or atoms to pair.", "The remaining notes are on the crystal's structure and ground state.", "A real form can lie above another if it is made at high pressure or temperature. DFT can also misrank two forms, as r²SCAN puts rutile above anatase, and hcp Co above bcc."], "values": {"band_gap_eV": 0.0, "band_gap_with_spin_orbit_eV": 0.0}, "structure": {"origin_choice": 2, "cell": {"a": 4.428, "c": 8.847}, "sites": [["Y", "2c", 0.25, 0.25, 0.271], ["Te", "2a", 0.75, 0.25, 0], ["Te", "2c", 0.25, 0.25, 0.6286]], "relaxed_in": "r²SCAN+rVV10", "starting_structure": "a calculated one from the Materials Project"}, "ground_state": {"method": "r²SCAN+rVV10", "program": "dft", "energy_above_hull_meV_per_atom": 40, "band_gap_eV": 0.0, "band_gap_with_spin_orbit_eV": 0.0, "magnetic_order": "none"}, "notes_on_the_results": {"notes": ["When HSE06 is made self-consistent with spin–orbit coupling, there is still no gap.", "The remaining notes are on the crystal's structure and ground state.", "Another structure of this formula, one from Alexandria in space group Immm, lies 19 meV per atom below the crystal."]}, "run_times": {"this_property": ["HSE06 single point with band energies (6 atoms, 108 k-points, bands at 3 k-points): 46 s on 16 vCPUs (AMD EPYC).", "r²SCAN+SOC single point with band energies (6 atoms, 192 k-points, with a search for the band edges over many further k-points): 61 s on 16 vCPUs (AMD EPYC).", "HSE06+SOC single point (6 atoms, 108 k-points): 3.8 min on 16 vCPUs (AMD EPYC).", "r²SCAN single point, 2 runs (6 atoms): 3 s (75 k-points) and 11 s (512 k-points) on 4 vCPUs (AMD EPYC).", "r²SCAN single point with band energies (6 atoms, 294 k-points, bands at 144 k-points): 22 s on 4 vCPUs (AMD EPYC).", "Together these used 92 vCPU-minutes."]}}